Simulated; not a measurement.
{"formula": "C13H17ClN4O3", "space_group": "P-1", "property": "Bader charges", "method": {"name": "r²SCAN+rVV10, with Bader's analysis of the density", "program": "our DFT code", "known_error": "In our tests on over 100 crystals, our DFT code's and VASP's mean charges of an element differed by 0.01 e in the median, and by about 0.3 e at most, in perchlorates, where our DFT code's match a calculation with all the electrons."}, "notes": ["Sites are numbered by element in the order of the structure's list, and are given only where an element's atoms differ by 0.05 e or more.", "A Bader charge is not an oxidation state: in a salt it's usually smaller, and in an alloy it also counts how the atoms share the space.", "Our own script averages the atoms' charges, and gives any maximum of the density on a bond between two like atoms of a non-metal or metalloid to those atoms.", "The remaining notes are on the crystal's structure and ground state.", "In a crystal of molecules, the gap in r²SCAN+rVV10 was typically 35 to 45% narrower than by G₀W₀ in our tests."], "structure": {"cell": {"a": 6.994, "b": 9.888, "c": 9.857, "alpha": 84, "beta": 80.09, "gamma": 89.2}, "sites": [["C", "2i", 0.1434, 0.1016, 0.2544], ["C", "2i", 0.189, 0.7828, 0.3481], ["C", "2i", 0.2174, 0.6581, 0.4218], ["C", "2i", 0.2221, 0.8953, 0.4133], ["C", "2i", 0.2482, 0.0959, 0.4849], ["C", "2i", 0.2487, 0.4421, 0.9174], ["C", "2i", 0.2775, 0.8851, 0.546], ["C", "2i", 0.277, 0.6437, 0.5513], ["C", "2i", 0.2959, 0.3463, 0.0368], ["C", "2i", 0.3023, 0.1031, 0.1272], ["C", "2i", 0.3066, 0.7577, 0.6148], ["C", "2i", 0.3159, 0.2788, 0.7634], ["C", "2i", 0.3618, 0.1727, 0.8753], ["H", "2i", 0.0132, 0.0516, 0.2363], ["H", "2i", 0.1027, 0.2045, 0.2783], ["H", "2i", 0.0944, 0.4339, 0.911], ["H", "2i", 0.1034, 0.1954, 0.0123], ["H", "2i", 0.1481, 0.7883, 0.2463], ["H", "2i", 0.1618, 0.2747, 0.7546], ["H", "2i", 0.2086, 0.3703, 0.1339], ["H", "2i", 0.2429, 0.2055, 0.4812], ["H", "2i", 0.2785, 0.5469, 0.9328], ["H", "2i", 0.2969, 0.5433, 0.6018], ["H", "2i", 0.3106, 0.004, 0.0872], ["H", "2i", 0.3182, 0.0715, 0.8573], ["H", "2i", 0.345, 0.7491, 0.7173], ["H", "2i", 0.4034, 0.2592, 0.6649], ["H", "2i", 0.444, 0.1309, 0.1484], ["H", "2i", 0.4501, 0.3502, 0.0433], ["H", "2i", 0.5158, 0.1755, 0.8823], ["O", "2i", 0.1077, 0.5473, 0.2559], ["O", "2i", 0.2206, 0.4249, 0.4191], ["O", "2i", 0.3635, 0.4118, 0.7903], ["N", "2i", 0.1803, 0.5358, 0.3615], ["N", "2i", 0.2056, 0.0332, 0.377], ["N", "2i", 0.2543, 0.2032, 0.0138], ["N", "2i", 0.2916, 0.0123, 0.5878], ["Cl", "2i", 0.1819, 0.8121, 0.9789]], "relaxed_in": "r²SCAN+rVV10", "starting_structure": "a measured one from the Crystallography Open Database"}, "values": {"mean_charges_e": {"C": 0.33, "H": 0.12, "O": -0.71, "N": -0.83, "Cl": -0.77}, "charges_of_unlike_sites_e": {"C1": 0.36, "C2": 0.02, "C3": 0.25, "C4": 0.38, "C5": 1.09, "C6": 0.49, "C7": 0.46, "C8": 0.0, "C9": 0.25, "C10": 0.26, "C11": -0.01, "C12": 0.51, "C13": 0.24, "H1": 0.1, "H2": 0.07, "H3": 0.06, "H4": 0.49, "H5": 0.15, "H6": 0.04, "H7": 0.1, "H8": 0.15, "H9": 0.08, "H10": 0.15, "H11": 0.1, "H12": 0.11, "H13": 0.1, "H14": 0.06, "H15": 0.08, "H16": 0.06, "H17": 0.07, "O1": -0.51, "O2": -0.52, "O3": -1.11, "N1": 0.34, "N2": -1.33, "N3": -1.08, "N4": -1.25}, "mean_basin_volumes_Å3": {"C": 8.7, "H": 5.5, "O": 15.9, "N": 10.7, "Cl": 34.1}}, "ground_state": {"method": "r²SCAN+rVV10", "program": "our DFT code", "energy_above_hull_meV_per_atom": 287, "magnetic_order": "none"}, "run_times": {"this_property": ["Our DFT code, r²SCAN+rVV10 single point with Bader charges (76 atoms, 60 k-points): 66 s on 16 vCPUs (Intel Xeon)."]}}